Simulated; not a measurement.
{"formula": "Th5GeSe4", "space_group": "Immm", "property": "orbital make-up of the electronic states", "method": {"name": "r²SCAN+rVV10, with Löwdin's projections of the states", "program": "our DFT code", "known_error": "In our tests on 61 crystals, our DFT code and VASP agreed within 0.05 eV on a centre and 1 point on a share nine times in ten, but another choice of orbitals often changes a share by 10 to 60% of itself, and typically moves a centre by 0.1 eV, or by 0.3 for an early metal's d and 0.7 for a metal's p."}, "notes": ["Our DFT code projects the states on free atoms' orbitals, made orthogonal by Löwdin's method, and our own script averages over energy, so counts and shares are approximate.", "A shell's centre is the mean energy of the middle 80% of its filled states, over all its element's atoms, and its marks are the means around their 10% and 90% points. Its count includes its share of the bonds, so a formally empty shell has one too.", "Energies are from the Fermi level, and states are counted down to −12 eV, or −17 for Th 6d, Ge 4s, Ge 4p and Se 4p. A shell may have gaps between its marks, so its centre is a mean and needn't be a level. Weight in a distant band can pull a mark far out, and the centre too.", "Densities of states are of both spins, and are converged to about 5%, except beside narrow peaks and in dips. Those at the Fermi level are averaged over about 0.1 eV, so beside a steep edge they take in its tail.", "The rest of the states lies in shells that aren't named, such as most elements' outer s, or in no orbital, as between the atoms. Most metals' empty p shells aren't projected on, so their neighbours' counts and shares take in part of that weight.", "The d shell of Th is wide enough to take in part of the neighbours' states, so its weight in the filled states and at the Fermi level can be too high.", "The f shell of Th is empty in the free atom, so its count is mixed in from other states, and its weight in the filled states and at the Fermi level depends much on the projection.", "These states are calculated without spin–orbit coupling, which would split Se 4p, Th 5f and Th 6d."], "values": {"filled_shells": {"Th 6d": {"electrons_per_atom": 2.8, "centre_eV": -3.2, "lower_mark_eV": null, "upper_mark_eV": -0.4}, "Th 5f": {"electrons_per_atom": 0.6, "centre_eV": -1.79, "lower_mark_eV": -5.2, "upper_mark_eV": -0.2}, "Ge 4s": {"electrons_per_atom": 1.2, "centre_eV": -8.4, "lower_mark_eV": -8.8, "upper_mark_eV": -6.9}, "Ge 4p": {"electrons_per_atom": 2.9, "centre_eV": -2.24, "lower_mark_eV": -3.3, "upper_mark_eV": -1.3}, "Se 4p": {"electrons_per_atom": 4.2, "centre_eV": -5.06, "lower_mark_eV": -6.1, "upper_mark_eV": -4.2}}, "states_at_the_fermi_level_per_eV_per_atom": 0.64, "mean_states_per_eV_per_atom_in_ranges_from_the_fermi_level": {"−1.5 to 0 eV": 0.47, "−0.3 to 0 eV": 0.57, "0 to 0.3 eV": 0.7, "0 to 1.5 eV": 1.43}, "shares_at_the_fermi_level_percent": {"Th 6d": 54, "Th 5f": 34, "Se 4p": 3, "Ge 4p": 2, "the rest": 7}, "states_at_the_fermi_level_per_eV_per_atom_of_its_element": {"Th 6d": 0.69, "Th 5f": 0.44, "Ge 4s": 0.002, "Ge 4p": 0.14, "Se 4p": 0.045}}, "structure": {"cell": {"a": 4.247, "b": 5.95, "c": 20.898}, "sites": [["Th", "2a", 0, 0, 0], ["Th", "4i", 0, 0, 0.2011], ["Th", "4i", 0, 0, 0.4015], ["Ge", "2d", 0.5, 0, 0.5], ["Se", "4j", 0.5, 0, 0.1005], ["Se", "4j", 0.5, 0, 0.3]], "relaxed_in": "r²SCAN+rVV10", "starting_structure": "a calculated one from the Alexandria database"}, "ground_state": {"method": "r²SCAN+rVV10", "program": "our DFT code", "energy_above_hull_meV_per_atom": 5, "magnetic_order": "none"}, "notes_on_the_results": {"notes": ["Part of Th 6d lies far down, among the s bands, which pull its lower mark down to −8.9 eV, so that isn't given as a value.", "Within 1.5 eV of the Fermi level the density of states, per eV and atom and averaged over about 0.1 eV, is highest (3.27) at the upper end of that range. Within 1.5 eV of the Fermi level it is lowest (0.31) at −1.35 eV."]}, "run_times": {"this_property": ["Our DFT code, r²SCAN+rVV10 single point with density of states (10 atoms, 9×9×9 k-mesh, 16×16×16 k-mesh for the density of states): 2.1 min on 16 vCPUs (Intel Xeon)."]}}